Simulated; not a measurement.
{"property": "hyperfine couplings of a paramagnetic defect, as ESR and ENDOR would see them", "host": "α-quartz SiO₂", "formula": "SiO2", "defect": "Cd on a site of Si", "symbol": "Cd_Si", "charge": 2, "spin_S": "2", "method": "Every coupling is calculated by DFT, and not measured, in the plane-wave PAW program VASP 6.6.1 (a patched build), with the tensors as in Szász, Hornos, Marsman and Gali (Phys. Rev. B 88, 075202). Each is under its method's name: the screened hybrid HSE06; DD-PBE0, an unscreened hybrid with a share of 1/ε∞ = 0.417 of exact exchange (with ε∞ from r²SCAN in our DFT code); the meta-GGA r²SCAN; or the GGA PBEsol. With less exact exchange a trapped carrier tends to spread further. The cell has 144 sites, on r²SCAN's lattice from our DFT code, with the Γ point alone, a cutoff of 400 eV and the PAW files Cd_GW, O and Si_GW. The starting structure and the spin came from an earlier search over sites, shapes and spins, in r²SCAN and HSE06 in our DFT code. HSE06 relaxed it at that spin, aiming at forces under 0.05 eV/Å. Each method was then made self-consistent at that one structure and spin, from HSE06's orbitals. The contact term includes VASP's perturbative term for the core's polarisation at O, which VASP finds with a GGA's potential in every method. It leaves out the frozen core's polarisation at Cd and Si. No zero-field splitting is given, since this method can't give one for spins on heavier atoms or on separate anions. The calculation is scalar-relativistic, with no spin–orbit coupling, and so has no g shift and no orbital term. It has no vibrations either. Nuclear spins, moments and abundances are from EasySpin's table, after Stone (IAEA INDC(NDS)-0658 and 0650).", "lab_check": "For nuclei other than transition-metal guests' own, the method passed its check against 73 measured couplings of 45 centres: HSE06's median error in a coupling's size was 7%, with 65 within 30%. DD-PBE0's was 7%, r²SCAN's 10% and PBEsol's 19%. HSE06's median error in 16 measured quadrupole couplings' sizes was 8%, and 58 of 71 centres had the point group of their source's model. Signs weren't checked, and many of the measured values were read from abstracts or from others' tables. Another 8 measured centres have no finished calculation.", "known_error": "In tests in HSE06 on a few centres, the largest coupling of the atom with the most spin changed by up to 7% in a cell twice as large (5 centres, in SiC, AlN, Si₃N₄ and HfO₂), by up to 3% with a higher cutoff and finer grids (9 centres), and by under 1% when relaxed further (10). In the first two of those tests, weaker couplings changed by up to 11% and 6%. All of those were at the Γ point. For five more centres in smaller cells of InGaZnO₄, In₂O₃ and ZnO, three of them at a mean-value point, the higher cutoff and finer grids changed none by over 4%. In narrower gaps the spin reaches further, and the errors are larger: for Se⁺ in Si, in PBEsol, 512 sites on a mesh changed the nearest Si's coupling by about 20%, and a weaker one by over a factor of two. Each PAW file was tested on a few small radicals or free ions, against all-electron X2C in PySCF in the same functional, with the coupling's operator by our own code. Each isotope below has VASP's error in a for the worst test with s-like spin, and for the worst with pure p or d spin, whose a comes from polarisation alone, where there was such a test. Those errors are percentages of the all-electron HSE06 value, and a positive one lies on the side away from zero. With p or d spin, much of r²SCAN's and PBEsol's difference from HSE06 in a is this error in the core's treatment, so b and the atoms' spins compare the functionals more fairly. The field gradients weren't tested in that way. Quadrupole couplings of B, Zn, Ga, Ge and In may be somewhat off. Searching 47 defects again, with three times the random moves, found a state that was over 0.1 eV lower at 5 of their 154 stable charges (3%), all in oxides.", "definitions": "Couplings are for H = S·A·I, with the state's whole spin S, and include the sign of the isotope's magnetic moment. The isotropic part a is the contact term. The axial part b is half of the dipolar principal value of largest size, so an axial tensor has a + 2b along its axis and a − b across it. At g = 2, 28.0 MHz splits a line by 1 mT. Vzz is the electric field gradient's principal value of largest size, and η is |Vxx − Vyy|/|Vzz|. In the methods other than HSE06, b and Vzz are from the principal values whose axes lie nearest to HSE06's. An atom's spin is the net spin, in electrons, of all the space that is nearer to it than to any other atom, so a vacancy's is shared among its neighbours. The parts by angular momentum are those within its PAW sphere, which misses much of a diffuse orbital and can take in some of a neighbour's. Places are in Å from the defect's middle. They and the axes are in the Cartesian frame of the primitive cell below. A small v is a vacancy.", "notes": ["The search met a lower state, at this charge or another, in which the host had rearranged further or another defect had formed. That state wasn't taken as a start.", "Another state, with Sz = 1, was relaxed too, and in HSE06 lies 0.01 eV above this one, which is too close to tell which is the ground state. That one has opposed spins, and so is a mixture of spin states, whose own energies usually lie further apart."], "structure_in_HSE06": {"in_words": "One Cd lies on a 4-fold site of Si, with 4 O at 2.12 to 2.13 Å.", "atoms_as_element_x_y_z_spin": ["Cd 0.00 0.00 0.00 0.01", "O 1.88 0.49 0.84 0.86", "O -0.56 1.84 -0.88 0.86", "O -1.22 -0.88 1.51 0.88", "O -0.16 -1.49 -1.52 0.88"]}, "spin_on_all_atoms_by_element": {"HSE06": {"Cd": 0.01, "O": 4.04, "Si": -0.06}, "DD-PBE0": {"Cd": 0.0, "O": 4.05, "Si": -0.05}, "r²SCAN": {"Cd": 0.02, "O": 4.05, "Si": -0.07}, "PBEsol": {"Cd": 0.05, "O": 4.0, "Si": -0.05}}, "isotopes": {"¹¹¹Cd": {"I": "1/2", "γ/2π_MHz/T": -9.069, "natural_abundance_percent": 12.8, "tests_on_radicals": {"with s-like spin": {"all_electron_a_in_HSE06_MHz": -3658, "VASP's_error_percent": {"HSE06": -2, "r²SCAN": -4, "PBEsol": 2}}, "VASP's_error_in_b_in_HSE06_percent": 3}}, "¹⁷O": {"I": "5/2", "γ/2π_MHz/T": -5.774, "Q_barn": -0.0256, "natural_abundance_percent": 0.038, "tests_on_radicals": {"with s-like spin": {"all_electron_a_in_HSE06_MHz": -275, "VASP's_error_percent": {"HSE06": 3, "r²SCAN": 15, "PBEsol": 6}}, "with pure p spin": {"all_electron_a_in_HSE06_MHz": -58.8, "VASP's_error_percent": {"HSE06": 5, "r²SCAN": 69, "PBEsol": 19}}, "VASP's_error_in_b_in_HSE06_percent": 2}}, "²⁹Si": {"I": "1/2", "γ/2π_MHz/T": -8.465, "natural_abundance_percent": 4.6832, "tests_on_radicals": {"with s-like spin": {"all_electron_a_in_HSE06_MHz": -416, "VASP's_error_percent": {"HSE06": 1, "r²SCAN": -5, "PBEsol": 2}}, "with pure p spin": {"all_electron_a_in_HSE06_MHz": -145, "VASP's_error_percent": {"HSE06": 3, "r²SCAN": -15, "PBEsol": 8}}, "VASP's_error_in_b_in_HSE06_percent": -1}}}, "about_the_shells": "No symmetry was imposed on the runs. The approximate point group has those of the crystal's operations that keep the nearby atoms within 0.07 Å (0.2 Å in a flexible network, if its bonds match), and the main spins and their couplings within 15%, in HSE06 or on a mesh if one was run. Spins and tensors are averaged over it, since the supercell and its k-point often have less symmetry than the defect. Where they split like nuclei by more than that, the group found is too low. A shell is the nuclei of one element that lie about as far from the defect's middle and whose principal values match within about 5% of the largest, by symmetry or by chance. Its values are their mean, and its place, neighbours and axis are those of one of them. Only the defect's own atoms, those with the most spin and the most strongly coupled are given, and none that lies nearly as close to the defect's image in the next cell. The values are for one frozen structure, whose spin can be gathered on fewer atoms than ESR finds. A real centre that hops or tunnels between like distortions shows their average, and one on another of the host's sites may differ.", "approximate_point_group": "C2", "shells": [{"nucleus": "¹¹¹Cd", "count": 1, "role": "the defect's own", "place_Å": "0.00 0.00 0.00", "from_the_nearest_atom_with_the_most_spin_Å": 2.12, "neighbours": "4 O at 2.12 to 2.13 Å", "spin_on_each_atom": {"HSE06": 0.013, "DD-PBE0": 0.003, "r²SCAN": 0.024, "PBEsol": 0.05}, "spin_in_its_sphere_in_HSE06": {"s": -0.02, "p": -0.022, "d": 0.04, "f": 0.004}, "isotropic_a_MHz": {"HSE06": 115, "DD-PBE0": 116, "r²SCAN": 116, "PBEsol": 121}, "axial_b_MHz": {"HSE06": 2.95, "DD-PBE0": 2.49, "r²SCAN": 3.69, "PBEsol": 4.94}, "principal_values_in_HSE06_MHz": [121, 115, 110], "axis_of_b_in_HSE06": "0.77 -0.44 0.46"}, {"nucleus": "¹⁷O", "count": 4, "role": "the one with the most spin in HSE06", "place_Å": "-0.16 -1.49 -1.52", "neighbours": "1 Si at 1.68 Å and 1 Cd at 2.13 Å", "spin_on_each_atom": {"HSE06": 0.867, "DD-PBE0": 0.921, "r²SCAN": 0.8, "PBEsol": 0.679}, "spin_in_its_sphere_in_HSE06": {"s": 0.013, "p": 0.692}, "isotropic_a_MHz": {"HSE06": -11.9, "DD-PBE0": -15.3, "r²SCAN": -23.5, "PBEsol": -5.14}, "core's_part_of_a_in_HSE06_MHz": 27.4, "axial_b_MHz": {"HSE06": -32.1, "DD-PBE0": -33.9, "r²SCAN": -29.6, "PBEsol": -21.8}, "principal_values_in_HSE06_MHz": [-76.1, 21.0, 19.4], "axis_of_b_in_HSE06": "-0.51 -0.57 0.64", "quadrupole_coupling_eQVzz/h_MHz": {"HSE06": -13.7, "DD-PBE0": -14.8, "r²SCAN": -12.2, "PBEsol": -7.86}, "η_in_HSE06": 0.42}, {"nucleus": "¹⁷O", "count": 2, "place_Å": "1.81 -1.82 -2.98", "from_the_nearest_atom_with_the_most_spin_Å": 2.47, "neighbours": "2 Si at 1.59 to 1.63 Å", "spin_on_each_atom": {"HSE06": 0.102, "DD-PBE0": 0.069, "r²SCAN": 0.125, "PBEsol": 0.133}, "spin_in_its_sphere_in_HSE06": {"s": 0.002, "p": 0.093}, "isotropic_a_MHz": {"HSE06": -1.43, "DD-PBE0": -1.94, "r²SCAN": -2.99, "PBEsol": -0.61}, "core's_part_of_a_in_HSE06_MHz": 3.92, "axial_b_MHz": {"HSE06": -4.75, "DD-PBE0": -3.42, "r²SCAN": -5.6, "PBEsol": -5.42}, "principal_values_in_HSE06_MHz": [-10.9, 3.37, 3.27], "axis_of_b_in_HSE06": "0.77 -0.49 -0.41", "quadrupole_coupling_eQVzz/h_MHz": {"HSE06": -4.94, "DD-PBE0": -5.33, "r²SCAN": -4.51, "PBEsol": -4.46}, "η_in_HSE06": 0.76}, {"nucleus": "²⁹Si", "count": 4, "place_Å": "0.97 -2.67 -1.92", "from_the_nearest_atom_with_the_most_spin_Å": 1.68, "neighbours": "4 O at 1.58 to 1.68 Å", "spin_on_each_atom": {"HSE06": -0.013, "DD-PBE0": -0.011, "r²SCAN": -0.016, "PBEsol": -0.011}, "spin_in_its_sphere_in_HSE06": {"s": -0.004, "p": -0.011, "d": -0.003}, "isotropic_a_MHz": {"HSE06": 8.37, "DD-PBE0": 8.62, "r²SCAN": 8.56, "PBEsol": 7.65}, "axial_b_MHz": {"HSE06": -0.24, "DD-PBE0": -0.24, "r²SCAN": -0.18, "PBEsol": -0.16}, "principal_values_in_HSE06_MHz": [8.82, 8.4, 7.89]}, {"nucleus": "¹⁷O", "count": 2, "place_Å": "-0.91 2.56 -3.23", "from_the_nearest_atom_with_the_most_spin_Å": 2.49, "neighbours": "2 Si at 1.59 to 1.63 Å", "spin_on_each_atom": {"HSE06": 0.065, "DD-PBE0": 0.042, "r²SCAN": 0.088, "PBEsol": 0.106}, "spin_in_its_sphere_in_HSE06": {"s": 0.002, "p": 0.06}, "isotropic_a_MHz": {"HSE06": -2.11, "DD-PBE0": -2.4, "r²SCAN": -3.04, "PBEsol": -1.15}, "core's_part_of_a_in_HSE06_MHz": 2.5, "axial_b_MHz": {"HSE06": -3.1, "DD-PBE0": -2.15, "r²SCAN": -4.0, "PBEsol": -4.44}, "principal_values_in_HSE06_MHz": [-8.31, 1.02, 0.98], "axis_of_b_in_HSE06": "0.61 -0.33 0.72", "quadrupole_coupling_eQVzz/h_MHz": {"HSE06": -4.49, "DD-PBE0": -4.8, "r²SCAN": -4.06, "PBEsol": -3.85}, "η_in_HSE06": 0.19}, {"nucleus": "¹⁷O", "count": 2, "place_Å": "-2.71 3.05 -1.18", "from_the_nearest_atom_with_the_most_spin_Å": 2.48, "neighbours": "2 Si at 1.59 to 1.64 Å", "spin_on_each_atom": {"HSE06": 0.065, "DD-PBE0": 0.044, "r²SCAN": 0.08, "PBEsol": 0.093}, "spin_in_its_sphere_in_HSE06": {"s": 0.001, "p": 0.059}, "isotropic_a_MHz": {"HSE06": -0.56, "DD-PBE0": -0.89, "r²SCAN": -1.54, "PBEsol": -0.2}, "core's_part_of_a_in_HSE06_MHz": 2.5, "axial_b_MHz": {"HSE06": -3.08, "DD-PBE0": -2.3, "r²SCAN": -3.67, "PBEsol": -3.86}, "principal_values_in_HSE06_MHz": [-6.71, 2.55, 2.49], "axis_of_b_in_HSE06": "0.64 -0.55 0.53", "quadrupole_coupling_eQVzz/h_MHz": {"HSE06": -4.95, "DD-PBE0": -5.21, "r²SCAN": -4.62, "PBEsol": -4.53}, "η_in_HSE06": 0.42}, {"nucleus": "²⁹Si", "count": 2, "place_Å": "2.36 -0.42 -3.60", "from_the_nearest_atom_with_the_most_spin_Å": 3.44, "neighbours": "4 O at 1.60 to 1.63 Å", "spin_on_each_atom": {"HSE06": -0.001, "DD-PBE0": -0.001, "r²SCAN": -0.001, "PBEsol": -0.001}, "spin_in_its_sphere_in_HSE06": {"p": -0.001, "d": 0.001}, "isotropic_a_MHz": {"HSE06": 0.95, "DD-PBE0": 0.74, "r²SCAN": 1.34, "PBEsol": 1.34}, "axial_b_MHz": {"HSE06": -0.15, "DD-PBE0": -0.14, "r²SCAN": -0.15, "PBEsol": -0.14}, "principal_values_in_HSE06_MHz": [1.14, 1.05, 0.65], "axis_of_b_in_HSE06": "-0.67 -0.13 0.73"}, {"nucleus": "²⁹Si", "count": 2, "place_Å": "3.50 1.86 3.73", "from_the_nearest_atom_with_the_most_spin_Å": 3.59, "neighbours": "4 O at 1.60 to 1.63 Å", "spin_on_each_atom": {"HSE06": 0.0, "DD-PBE0": 0.0, "r²SCAN": -0.001, "PBEsol": -0.001}, "spin_in_its_sphere_in_HSE06": {"p": -0.001}, "isotropic_a_MHz": {"HSE06": 0.85, "DD-PBE0": 0.57, "r²SCAN": 1.25, "PBEsol": 1.28}, "axial_b_MHz": {"HSE06": -0.12, "DD-PBE0": -0.12, "r²SCAN": -0.12, "PBEsol": -0.12}, "principal_values_in_HSE06_MHz": [0.98, 0.96, 0.61], "axis_of_b_in_HSE06": "0.55 0.51 0.66"}], "agreement_between_methods": {"about": "Each is against HSE06. The overlap is 1 − Σ|s − s′|/Σ(|s| + |s′|) over all atoms, and is 1 where their spins are the same. The counts and the mean are over the shells above that have a principal value of 5 MHz or more in HSE06, and the mean is of the changes' sizes, in the principal value whose axis lies nearest to that of HSE06's largest.", "DD-PBE0": {"overlap_of_the_atoms'_spins": 0.95, "shells_with_the_same_sign_of_a": "6 of 6", "same_strongest_shell": true, "mean_change_in_the_largest_principal_value_percent": 12}, "r²SCAN": {"overlap_of_the_atoms'_spins": 0.93, "shells_with_the_same_sign_of_a": "6 of 6", "same_strongest_shell": true, "mean_change_in_the_largest_principal_value_percent": 18}, "PBEsol": {"overlap_of_the_atoms'_spins": 0.82, "shells_with_the_same_sign_of_a": "6 of 6", "same_strongest_shell": true, "mean_change_in_the_largest_principal_value_percent": 16}}, "host_crystal": {"space_group": "P3_221", "primitive_cell_Å": ["4.9192 0.0000 0.0000", "-2.4596 4.2602 0.0000", "0.0000 0.0000 5.4160"], "supercell_matrix": [[-2, 1, 0], [-2, -3, 0], [2, 1, 2]], "nearest_image_Å": 13}, "run_times": ["a rough start in PBEsol or PBEsol+U, an HSE06 relaxation, and the couplings in HSE06 and then in the three other methods, in VASP (144 atoms): 7,030 s on 16 vCPUs (AMD EPYC).", "a rough start in PBEsol or PBEsol+U and an HSE06 relaxation of the other state, in VASP (144 atoms): 2,557 s on 16 vCPUs (AMD EPYC)."]}